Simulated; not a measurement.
{"formula": "CsPuSeF2", "space_group": "Cmcm", "property": "magnetic ground state among collinear orders", "method": {"name": "r²SCAN+rVV10", "program": "dft", "known_error": "On compounds of Ce, Yb and the actinides in our tests, it told rightly whether a magnet has a net moment or is an antiferromagnet in 29 of 41, and gave moments to 30 of 43 that have no magnetic order."}, "notes": ["The moments are spins alone, and a site's is that within a sphere whose radius is about 0.4 of its atom's shortest bond.", "The values with spin–orbit coupling rest on a further run, with no atom moved and the spins started along c. All the others leave it out. A small change in an actinide's spin doesn't show that the coupling matters little.", "The polarisation is averaged over about 0.1 eV.", "A partly filled 5f shell has several states in r²SCAN, and a calculation can end in one that is up to 0.1 eV per atom above the lowest, with another gap and another ranking of the magnetic orders.", "The moments on plutonium are the spins alone, without the orbital moment, which opposes the spin and is usually as large or larger. The real moments on plutonium, and their order, may be quite different, or they may vanish. With five 5f electrons plutonium's real moment is about 1 μB at most, and with six it is zero, so a larger spin here doesn't mean a larger real moment.", "r²SCAN+rVV10 can give a metal moments that are too large, or that the real one lacks, and can choose the wrong order."], "caution": "Some of these results are doubtful; see the notes after them.", "values": {"magnetic_order": "ferromagnetic", "kind_of_order_is_decided_in_this_method": false, "net_moment_μB_per_formula_unit": 5.0, "magnetisation_T": 0.46, "site_moments_μB": {"Pu": 4.2, "Se": -0.08}, "spin_polarisation_at_fermi_level_percent": 100, "whole_band_gap_of_the_insulating_spin_eV": 2.98, "with_spin_orbit": {"sizes_of_spin_moments_μB": {"Pu": 4.02}, "net_spin_moment_μB_per_formula_unit": 4.84}, "without_it_on_the_same_k_points": {"sizes_of_spin_moments_μB": {"Pu": 4.2}, "net_spin_moment_μB_per_formula_unit": 5.0}, "list_of_orders": [{"order": "spins opposed in none of the Pu–Pu pairs at 4.14 Å, half at 4.16 Å, half at 5.87 Å and 1/4 at 7.64 Å", "energy_meV_per_magnetic_atom": -50}, {"order": "parallel spins", "energy_meV_per_magnetic_atom": 0}, {"order": "spins opposed in none of the Pu–Pu pairs at 4.14 Å, none at 4.16 Å, none at 5.87 Å and all at 7.64 Å", "energy_meV_per_magnetic_atom": 0.1}, {"order": "spins opposed in none of the Pu–Pu pairs at 4.14 Å, all at 4.16 Å, all at 5.87 Å and half at 7.64 Å", "energy_meV_per_magnetic_atom": 35}]}, "structure": {"cell": {"a": 4.162, "b": 14.712, "c": 8.271}, "sites": [["Cs", "4c", 0, 0.2636, 0.25], ["Pu", "4a", 0, 0, 0], ["Se", "4c", 0, 0.5279, 0.25], ["F", "8f", 0, 0.147, 0.5453]], "relaxed_in": "r²SCAN+rVV10", "starting_structure": "a calculated one from the Alexandria database"}, "ground_state": {"method": "r²SCAN+rVV10", "program": "dft", "energy_above_hull_meV_per_atom": 51}, "notes_on_the_results": {"notes": ["By their coarse meshes of k-points, the list's energies can be several meV off.", "The magnetic order is undecided, since the lowest states are too close to rank with confidence. One of them has opposed spins and no net moment, and the values are for another. The pairs that Se bridges at over 140° are Pu–Se–Pu at 5.87 Å (164°).", "This is the lowest state found from ten collinear starts. The list's distances and energies, per Pu, are from rougher runs with fewer k-points, on the structure relaxed from parallel spins. With the full k-points, and relaxed only where that promised a gain, the best other state (spins opposed in none of the pairs at 4.14 Å, none at 4.16 Å, none at 5.87 Å and all at 7.64 Å) lies 0.3 meV per Pu higher. The list leaves out further states, from +38 up. In the list, the state at +0.1 is a metal.", "The rougher runs and the final ones disagree by far more than their k-points explain, so they probably reached different fillings of the orbitals. So the differences from parallel spins in the list aren't couplings of the spins, and the order is in doubt.", "It is a half-metal, with its gap in the minority spin. r²SCAN puts the filled 5f levels of plutonium too high and the empty ones too low, which can close a gap, and then makes its magnetic order and spin polarisation unreliable. Such salts are usually insulators, so the real crystal may well have a gap.", "Spin–orbit coupling takes the ground state's density of states at the Fermi level from 0.03 to 0.18 per eV per atom."]}}